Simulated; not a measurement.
{"formula": "Ti2Ni2InSb", "space_group": "I-42d", "property": "Seebeck coefficient against doping and temperature", "of": {"carriers": "holes"}, "method": {"name": "Boltzmann equation at a constant relaxation time, on r²SCAN's bands with spin–orbit coupling", "program": "The DFT code and BoltzTraP2 26.3.1", "known_error": "In our tests on 18 doped crystals with gaps under 1 eV in r²SCAN, it missed 76 measured coefficients by 24 μV/K in the median, and nine in ten by under 100."}, "notes": ["BoltzTraP2 interpolated the bands from 221 k-points that symmetry leaves distinct, and misses further points near the edges by about 1 meV.", "In an intermetallic compound of a transition metal, HSE06 can make the gap far too wide.", "The undoped values hang on the gap, and the coefficient above all on the assumption that electrons and holes have the same relaxation time. At 300 K they hold only for a perfect crystal, since a real one's defects can outnumber so few carriers. At 300 K the coefficient can be tens of μV/K off, since the sums count no state over 18 kT from the Fermi level.", "Each mass is that of one parabolic band with as many holes and the same conductivity or Seebeck coefficient. Those are of the holes alone, and count the undoped crystal's own among them.", "The values without an axis are for grains of all orientations side by side.", "While one sign of carrier conducts, the coefficient depends on how the relaxation time changes with energy, and not on its length. The second set of values has scattering in proportion to the density of states, which in doped crystals missed measurements by more, nearly always falling short, and sometimes had the wrong sign.", "Doping only moves the Fermi level in the static crystal's bands, which is crude at 10²¹ per cm³. Phonon drag and polarons are left out, and whether the crystal can be so doped or so heated isn't calculated.", "The remaining notes are on the crystal's structure and ground state.", "In an intermetallic compound, boride, carbide or silicide of a transition metal, the gap in r²SCAN can be too wide as well as too narrow."], "caution": "Some of these results are doubtful; see the notes after them.", "structure": {"cell": {"a": 5.901, "c": 11.818}, "sites": [["Ti", "8c", 0, 0, 0.2461], ["Ni", "8d", 0.2599, 0.25, 0.125], ["In", "4a", 0, 0, 0], ["Sb", "4b", 0, 0, 0.5]], "relaxed_in": "r²SCAN", "starting_structure": "a calculated one from the Open Quantum Materials Database"}, "values": {"net_doping_per_cm3": [1e+18, 1e+19, 1e+20, 1e+21], "seebeck_coefficient_microvolt_per_K": {"300 K": [692, 494, 297, 116], "600 K": [-40, 439, 369, 178], "900 K": [-124, -65, 286, 211]}, "seebeck_coefficient_with_scattering_by_density_of_states_microvolt_per_K": {"300 K": [650, 452, 257, 81], "600 K": [-308, 236, 322, 134], "900 K": [-264, -237, 117, 167]}, "seebeck_coefficient_by_axis_microvolt_per_K": {"a": {"300 K": [694, 496, 300, 119], "600 K": [-15, 451, 373, 181], "900 K": [-108, -47, 296, 214]}, "c": {"300 K": [688, 489, 292, 109], "600 K": [-91, 413, 360, 169], "900 K": [-157, -102, 262, 204]}}, "conductivity_over_relaxation_time_1e18_per_ohm_m_s": {"300 K": [0.018, 0.18, 1.8, 17], "600 K": [0.11, 0.18, 1.5, 14], "900 K": [1.0, 0.98, 1.5, 11]}, "conductivity_over_relaxation_time_by_axis_1e18_per_ohm_m_s": {"a": {"300 K": [0.018, 0.18, 1.8, 17], "600 K": [0.11, 0.19, 1.6, 15], "900 K": [1.0, 1.0, 1.6, 12]}, "c": {"300 K": [0.017, 0.17, 1.7, 15], "600 K": [0.1, 0.16, 1.4, 12], "900 K": [1.0, 0.95, 1.3, 9.8]}}, "undoped_seebeck_coefficient_microvolt_per_K": {"300 K": -223, "600 K": -142, "900 K": -130}, "undoped_seebeck_coefficient_with_scattering_by_density_of_states_microvolt_per_K": {"300 K": -660, "600 K": -362, "900 K": -267}, "undoped_seebeck_coefficient_by_axis_microvolt_per_K": {"a": {"300 K": -197, "600 K": -119, "900 K": -115}, "c": {"300 K": -273, "600 K": -188, "900 K": -162}}, "undoped_conductivity_over_relaxation_time_1e18_per_ohm_m_s": {"300 K": 0.00023, "600 K": 0.11, "900 K": 1.0}, "undoped_conductivity_over_relaxation_time_by_axis_1e18_per_ohm_m_s": {"a": {"300 K": 0.00023, "600 K": 0.11, "900 K": 1.0}, "c": {"300 K": 0.00024, "600 K": 0.11, "900 K": 1.0}}, "undoped_carriers_of_each_sign_per_cm3": {"300 K": 4900000000000000.0, "600 K": 2.6e+18, "900 K": 2.8e+19}, "fermi_level_below_the_valence_band_top_eV": {"300 K": [-0.14, -0.08, -0.02, 0.07], "600 K": [-0.29, -0.22, -0.1, 0.03], "900 K": [-0.31, -0.3, -0.21, -0.02]}, "conductivity_mass_in_electron_masses": {"300 K": [1.6, 1.6, 1.6, 1.7], "600 K": [1.8, 1.8, 1.9, 2.0], "900 K": [2.3, 2.3, 2.3, 2.5]}, "seebeck_mass_in_electron_masses": {"300 K": [4.7, 4.7, 4.6, 4.3], "600 K": [4.2, 4.2, 4.1, 3.9], "900 K": [3.7, 3.7, 3.7, 3.6]}, "highest_power_factor_over_relaxation_time_1e10_W_per_m_K2_s": {"300 K": 24, "600 K": 45, "900 K": 51}, "doping_at_that_power_factor_per_cm3": {"300 K": 6e+20, "600 K": 1e+21, "900 K": 1e+21}, "seebeck_coefficient_at_that_power_factor_microvolt_per_K": {"300 K": 157, "600 K": 178, "900 K": 211}, "gap_of_these_bands_eV": 0.53}, "ground_state": {"method": "r²SCAN", "program": "dft", "energy_above_hull_meV_per_atom": 0, "magnetic_order": "none"}, "notes_on_the_results": {"notes": ["The undoped crystal's own electrons and holes change the coefficient by 10 μV/K or more up to 10¹⁹ per cm³ at 600 K and up to 10²⁰ at 900 K, and the second set's often at heavier doping and lower temperature too. Those values, of which some even have their sign reversed, hang on the gap, and on giving electrons and holes the same relaxation time. HSE06 gives these bands a gap of 0.60 eV.", "The bands have a gap of 0.53 eV, against a gap of 0.53 eV without spin–orbit coupling.", "Within 0.3 eV of their top, the valence bands have maxima at Γ (one valley, shared by 2 bands), at Γ (one valley, 0.03 eV lower) and at the zone-boundary point k = (0, 0, 1) (one valley, in one spin–orbit branch, 0.21 eV lower). Here k is in the reciprocal axes of the conventional cell. Valleys with a barrier of under 15 meV between them count as one. Where the coupling parts the spins, a valley that is named for a point may lie beside it.", "The highest power factor is sought among the dopings of 10¹⁷ to 10²¹ per cm³ that give the coefficient the carriers' own sign, and leave the Fermi level within 0.5 eV of the gap. At 600 and 900 K it is still rising at one of those limits.", "The remaining notes are on the crystal's structure and ground state.", "An estimate puts this formula's other structure higher. It rests on a stored DFT result in the DFT code's r²SCAN."]}, "run_times": {"this_property": ["r²SCAN+SOC single point with band energies, 3 runs (12 atoms, 5×5×5 k-mesh): from 25 s (bands at 27 k-points) to 57 s (bands at 117 k-points) on 16 vCPUs (AMD EPYC), summing to 2.2 min.", "BoltzTraP2, band interpolation and Boltzmann transport (12 atoms, 34 bands, 221 irreducible k-points): 10 s on 4 vCPUs (AMD EPYC).", "BoltzTraP2, band interpolation and search for valleys (12 atoms, 34 bands, 221 irreducible k-points): 3 s on 4 vCPUs (AMD EPYC).", "Together these used 36 vCPU-minutes."]}}